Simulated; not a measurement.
{"formula": "AgAu4In", "space_group": "C2/m", "property": "Mössbauer parameters", "of": {"nucleus": "197Au"}, "method": {"name": "r²SCAN", "program": "dft", "known_error": "Those of linear gold(I) were 11 to 38% too small, and those of square-planar gold(III) up to 1.9 mm/s off, most of all where the measured one is near zero."}, "notes": ["Spin–orbit coupling is left out, which can move the gradients at and beside Au and In. In our tests it moved some heavy elements' by next to nothing, and Bi's in Bi₂Se₃ by over half."], "caution": "Some of these results are doubtful; see the notes after them.", "structure": {"cell": {"a": 5.061, "b": 8.915, "c": 5.046, "beta": 107.85}, "sites": [["Ag", "2a", 0, 0, 0], ["Au", "4g", 0, 0.3341, 0], ["Au", "4h", 0, 0.1653, 0.5], ["In", "2d", 0, 0.5, 0.5]], "relaxed_in": "r²SCAN", "starting_structure": "a calculated one from the Alexandria database"}, "values": {"sites": {"Au1": {"isomer_shift_mm_per_s": null, "quadrupole_splitting_mm_per_s": 0.42, "Vzz_1e21_V_per_m2": 3.83, "asymmetry": 0.4, "Vzz_axis": "at 34° to its shortest bond (to In)"}, "Au2": {"isomer_shift_mm_per_s": null, "quadrupole_splitting_mm_per_s": -0.4, "Vzz_1e21_V_per_m2": -3.63, "asymmetry": 0.39, "Vzz_axis": "at 41° to its shortest bond (to Ag)"}}}, "ground_state": {"method": "r²SCAN", "program": "dft", "energy_above_hull_meV_per_atom": 16, "magnetic_order": "none"}, "notes_on_the_results": {"notes": ["The parameters are for atoms at rest. Velocities are for the γ ray of 77.3 keV. The splitting has the sign of eQVzz, for the ground level's tabulated quadrupole moment Q of +547 mb (Stone, IAEA, INDC(NDS)-0833, 2021). A site's number counts its element's sites in the structure's order.", "At Au1 the isomer shift comes out as +0.05 mm/s.", "At Au2 the isomer shift comes out as +0.46 mm/s.", "At Au2, a coarser mesh of k-points changes the quadrupole splitting by 0.02 mm/s.", "By Löwdin's projections in the DFT code, Au1's d orbitals hold 9.76 electrons, and dxy + dx²−y² − (dxz + dyz)/2 − dz² is +0.03, with z along the axis of Vzz; Au2's d orbitals hold 9.74 electrons, and dxy + dx²−y² − (dxz + dyz)/2 − dz² is −0.03, with z along the axis of Vzz. These counts move charge from anions to cations, so they compare only between sites with like neighbours, and to about 0.03 electron. A positive imbalance makes Vzz more positive, but uneven p orbitals, which aren't counted, often outweigh it.", "The isomer shift is against a source in Pt, from the density at the nucleus by a straight line that is fitted to the measured shifts of 12 sites. It misses those by nearly a fifth of their range, so the shift isn't given as a value."]}, "run_times": {"this_property": ["r²SCAN single point with electric field gradients (6 atoms, 16×16×16 k-mesh): 52 s on 16 vCPUs (Intel Xeon).", "r²SCAN single point with electric field gradients on a coarser k-mesh as a check (6 atoms, 2,028 k-points): 63 s on 4 vCPUs (Intel Xeon).", "r²SCAN single point (6 atoms, 864 k-points): 43 s on 4 vCPUs (AMD EPYC).", "Together these used 21 vCPU-minutes."]}}